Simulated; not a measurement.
{"formula": "RbZr2(PO4)3", "space_group": "R-3c", "property": "point defect", "of": {"defect": "Al on Zr's site"}, "method": {"name": "r²SCAN supercell at one k-point, searched from several starting structures in PBEsol, corrected for its size, and set against HSE06's band edges", "program": "VASP 6.6.1, with our DFT code for the band edges and the permittivity, and pydefect 0.10.1 for the correction", "known_error": "Twenty-four acceptors' levels were 0.26 eV from measured ones on average, and mostly too deep, and localised holes were up to 0.8 eV too deep; formation energies were 0.5 eV off for Schottky and Frenkel pairs, nearly all in halides, and a like calculation of neutral oxygen vacancies was 0.8 eV off."}, "notes": ["Charges from +3 to −1 were calculated, in a supercell of 108 atoms whose images lie 9.6 Å apart. There, at one mean-value k-point, away from Γ, VASP relaxed 16 defect structures with PBEsol, and then, with r²SCAN, the best at each charge that the defect held. A relaxation stops, often at its first step in the second functional, once it is predicted to gain under 4 meV more in the first or 8 meV in the second, and that gain is counted. One that runs out of steps may have up to 50 meV left. The size correction (after Kumagai and Oba) uses a static permittivity of 9.5 to 9.7 by axis.", "The remaining notes are on the crystal's structure and ground state.", "The gap in r²SCAN is typically 20 to 30% too narrow, by our tests."], "caution": "Some of these results are doubtful; see the notes after them.", "structure": {"cell": {"a": 8.707, "c": 24.529}, "sites": [["Rb", "6b", 0, 0, 0], ["Zr", "12c", 0, 0, 0.1511], ["P", "18e", 0.2848, 0, 0.25], ["O", "36f", 0.0262, 0.2017, 0.9004], ["O", "36f", 0.0548, 0.2143, 0.2009]], "relaxed_in": "r²SCAN", "starting_structure": "a calculated one from the Materials Cloud three-dimensional crystals database, as copied in the data set Massive Atomic Diversity"}, "values": {"host_band_gap_eV": 6.33, "stable_charges": [0, -1], "further_charges_may_be_stable": true, "transition_levels": [{"charges": "0/-1", "above_valence_band_eV": 1.74, "below_conduction_band_eV": 4.59, "kind": "hole localised at the defect"}], "formation_energy_with_fermi_level_at_valence_band_top_eV": {"0": 1.88, "-1": 3.61}, "formation_energy_with_fermi_level_in_mid_gap_eV": 0.45, "growth_for_these_energies": {"favours_the_defect": "most", "chemical_potentials_from_elements_at_0_K_eV": {"Al": -6.62, "Zr": -9.31}, "in_equilibrium_with": ["O₂ gas at 1000 K and 1 bar", "solid AlPO₄ from the Materials Project", "solid RbAlP₂O₇ (structure by analogy)"]}, "unpaired_electrons": {"0": 1, "-1": 0}, "capture_of_a_carrier": {"charge_before": 0, "captures": "electron", "zero_phonon_line_eV": 4.59, "relaxation_energy_eV": 1.58, "mean_phonon_energy_meV": 87, "huang_rhys_factor": 18.0, "classical_barrier_to_nonradiative_capture_eV": 1.44, "emission_peak_if_radiative_eV": 3.02, "emission_width_at_300_K_eV": 0.9}}, "ground_state": {"method": "r²SCAN", "program": "our DFT code", "energy_above_hull_meV_per_atom": 0, "magnetic_order": "none"}, "notes_on_the_results": {"notes": ["Aligned by the mean electrostatic potential, HSE06's valence-band top lies 0.81 eV below r²SCAN's, and its conduction-band bottom 0.38 eV above r²SCAN's, whose gap is 5.13 eV with the supercell's settings. Unless it is said below, a deep level stays put while those edges move, so its depth changes by that edge's shift.", "At the level (0/−1) the hole is localised on a single O (one with 1 Al, 1 P and 1 Rb neighbours). Its energy is taken from the orbital that it empties, in the distorted cell with that orbital filled, since r²SCAN would spread it out, and moves with the valence-band top from r²SCAN to HSE06. It isn't known whether the defect can turn positive, since no starting structure put a second hole into the first one's distortion.", "At a charge of −1, it has 6 O at 1.92 to 1.98 Å, where Zr had 6 O at 2.08 Å. At a charge of 0 the defect has the localised hole. 78% of its orbital is on one O, with 10% on another O nearby. The first O's bond to P, of 1.51 Å, lengthens by 0.09 Å, its bond to Al, of 1.98 Å, lengthens by 0.32 Å, and its bond to Rb, of 2.95 Å, lengthens by 0.09 Å.", "At a charge of 0 the defect can capture an electron from the conduction-band bottom, which frees 4.59 eV. The atoms then move, by 3.6 amu^½ Å in mass-weighted distance, and give 1.58 eV to phonons, so the emission peaks at 3.02 eV. Of that relaxation, 0.37 eV is the correction for the cell's size, mostly for the ions' polarisation beyond it. The motion and its forces are only those within the cell. By the forces that set off that motion, the phonons' mean energy is 87 meV, and so the Huang–Rhys factor is 18. That makes the band 0.87 eV wide at half its height in the cold, and 0.90 eV at 300 K. The two states' parabolas cross 1.4 eV up, which is the classical barrier to capture without light. Any error in HSE06's gap passes into these energies. Stiff modes rule the phonons' mean energy, so the Huang–Rhys factor is a lower bound. The electron is taken from its band's edge, though by this method it first traps itself in this crystal, by 0.84 eV, which would lower the zero-phonon line by as much. In our tests in GaN, this method's emission peaks were 0.15 to 0.9 eV too low.", "These further numbers aren't settled. A state at a charge of +1 isn't counted, since this method can't put a further, loosely held hole on the same footing as the trapped first one. If it is counted, then by r²SCAN's own states, at +3, +2, +1, 0 and −1, without the trapped one, (+1/0) lies 0.77 eV above the valence-band top.", "By this method a hole also traps itself in the perfect crystal, by 0.80 eV, so no more than the rest of its depth binds it to the defect.", "O₂ is taken as no richer than at 1000 K and 1 bar, and all else is at 0 K. With the Fermi level less than 2.71 eV below the conduction-band bottom its energy is below zero, so it would form until it had pushed the Fermi level back.", "Only the nearest neighbours are listed, so longer bonds may be left out. HSE06 often makes so wide a gap too narrow, by a few tenths of an eV or, in the widest, by over 2 eV, so levels may lie further from one edge or both than is given, and one just inside the true gap may be missed. The edges' error also passes into the formation energies of charged states, and of those with a shallow or localised carrier."]}, "run_times": {"this_property": ["Our DFT code, r²SCAN single point (36 atoms, 25 k-points): 17 s on 4 vCPUs (Intel Xeon).", "Our DFT code, HSE06 single point with band energies (36 atoms, 16 k-points, bands at 2 k-points): 89 s on 16 vCPUs (AMD EPYC).", "Our DFT code, r²SCAN single point with band energies (36 atoms, 50 k-points, bands at 4 k-points): 13 s on 16 vCPUs (Intel Xeon).", "Our DFT code, r²SCAN DFPT Γ-point phonons, permittivity and Born charges with their ground state (36 atoms, 25 k-points, further k-points of its own for the field's response): 81 s on 16 vCPUs (AMD EPYC).", "pydefect, finite-size charge corrections, 24 runs: 2 to 4 s each on 4 vCPUs, summing to 67 s.", "Its runs, timed or not, include those on the perfect crystal, and any on an element, but not those behind its hull of competing phases."]}}